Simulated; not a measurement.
{"formula": "C9H12O3S", "space_group": "P2_1", "property": "electric field gradients and quadrupole couplings", "method": {"name": "r²SCAN+rVV10", "program": "dft", "known_error": "In our tests on 74 crystals, 83 quadrupole couplings of various elements lay typically 10% from the measured ones, and within 25% four times in five, though small ones can be far off."}, "notes": ["The gradients are for atoms at rest. Vzz is the tensor's principal value of largest size. A coupling is the size of eQVzz/h, for the isotope's tabulated quadrupole moment Q (Stone, IAEA, INDC(NDS)-0833, 2021). A site's number counts its element's sites in the structure's order.", "Our tests had no ²H. Where water or a CH₃, NH₃ or NH₄ group turns, a measured coupling is an average, and can be far smaller.", "The remaining notes are on the crystal's structure and ground state.", "In a crystal of molecules, the gap in r²SCAN+rVV10 was typically 35 to 45% narrower than by G₀W₀ in our tests."], "caution": "Some of these results are doubtful; see the notes after them.", "structure": {"cell": {"a": 7.532, "b": 5.346, "c": 11.375, "beta": 91.19}, "sites": [["C", "2a", 0.0237, -0.006, 0.1464], ["C", "2a", 0.0309, 0.122, 0.7144], ["C", "2a", 0.0504, 0.5, 0.3833], ["C", "2a", 0.0569, 0.8342, 0.2527], ["C", "2a", 0.174, 0.4867, 0.8861], ["C", "2a", 0.2005, 0.6182, 0.4248], ["C", "2a", 0.3175, 0.5441, 0.526], ["C", "2a", 0.4519, 0.6882, 0.8722], ["C", "2a", 0.4711, 0.4051, 0.1936], ["H", "2a", 0.0023, 0.329, 0.4224], ["H", "2a", 0.0582, 0.1892, 0.1655], ["H", "2a", 0.1477, 0.0521, 0.7606], ["H", "2a", 0.1509, 0.0481, 0.003], ["H", "2a", 0.2824, 0.3559, 0.5546], ["H", "2a", 0.3025, 0.6685, 0.6016], ["H", "2a", 0.3329, 0.4327, 0.1658], ["H", "2a", 0.4577, 0.546, 0.5031], ["H", "2a", 0.4564, 0.717, 0.967], ["H", "2a", 0.4572, 0.0773, 0.8255], ["H", "2a", 0.475, 0.3727, 0.2883], ["H", "2a", 0.4823, 0.0117, 0.1475], ["O", "2a", 0.124, 0.9025, 0.0519], ["O", "2a", 0.2417, 0.3287, 0.9496], ["O", "2a", 0.2648, 0.6686, 0.8363], ["S", "2a", 0.24, 0.8836, 0.3435]], "relaxed_in": "r²SCAN+rVV10", "starting_structure": "a measured one from the Crystallography Open Database"}, "values": {"sites": {"C1": {"Vzz_1e21_V_per_m2": 2.66, "asymmetry": 0.61}, "C2": {"Vzz_1e21_V_per_m2": 2.3, "asymmetry": 0.12}, "C3": {"Vzz_1e21_V_per_m2": 1.91, "asymmetry": 0.12}, "C4": {"Vzz_1e21_V_per_m2": -1.89, "asymmetry": 0.85}, "C5": {"Vzz_1e21_V_per_m2": 3.8, "asymmetry": 0.92}, "C6": {"Vzz_1e21_V_per_m2": -2.25, "asymmetry": 0.26}, "C7": {"Vzz_1e21_V_per_m2": 0.97, "asymmetry": 0.28}, "C8": {"Vzz_1e21_V_per_m2": 5.31, "asymmetry": 0.11}, "C9": {"Vzz_1e21_V_per_m2": 0.72, "asymmetry": 0.22}, "H1": {"Vzz_1e21_V_per_m2": 2.9, "asymmetry": 0.07, "isotope": "2H", "quadrupole_coupling_size_MHz": 0.2, "highest_NQR_line_MHz": 0.154}, "H2": {"Vzz_1e21_V_per_m2": 2.57, "asymmetry": 0.04, "isotope": "2H", "quadrupole_coupling_size_MHz": 0.178, "highest_NQR_line_MHz": 0.135}, "H3": {"Vzz_1e21_V_per_m2": 2.89, "asymmetry": 0.06, "isotope": "2H", "quadrupole_coupling_size_MHz": 0.199, "highest_NQR_line_MHz": 0.153}, "H4": {"Vzz_1e21_V_per_m2": 3.4, "asymmetry": 0.17, "isotope": "2H", "quadrupole_coupling_size_MHz": 0.235, "highest_NQR_line_MHz": 0.187}, "H5": {"Vzz_1e21_V_per_m2": 2.78, "asymmetry": 0.04, "isotope": "2H", "quadrupole_coupling_size_MHz": 0.192, "highest_NQR_line_MHz": 0.146}, "H6": {"Vzz_1e21_V_per_m2": 2.75, "asymmetry": 0.03, "isotope": "2H", "quadrupole_coupling_size_MHz": 0.19, "highest_NQR_line_MHz": 0.144}, "H7": {"Vzz_1e21_V_per_m2": 2.79, "asymmetry": 0.03, "isotope": "2H", "quadrupole_coupling_size_MHz": 0.193, "highest_NQR_line_MHz": 0.146}, "H8": {"Vzz_1e21_V_per_m2": 2.8, "asymmetry": 0.03, "isotope": "2H", "quadrupole_coupling_size_MHz": 0.193, "highest_NQR_line_MHz": 0.147}, "H9": {"Vzz_1e21_V_per_m2": 2.7, "asymmetry": 0.06, "isotope": "2H", "quadrupole_coupling_size_MHz": 0.187, "highest_NQR_line_MHz": 0.143}, "H10": {"Vzz_1e21_V_per_m2": 2.79, "asymmetry": 0.02, "isotope": "2H", "quadrupole_coupling_size_MHz": 0.193, "highest_NQR_line_MHz": 0.146}, "H11": {"Vzz_1e21_V_per_m2": 2.84, "asymmetry": 0.03, "isotope": "2H", "quadrupole_coupling_size_MHz": 0.196, "highest_NQR_line_MHz": 0.148}, "H12": {"Vzz_1e21_V_per_m2": 2.69, "asymmetry": 0.08, "isotope": "2H", "quadrupole_coupling_size_MHz": 0.186, "highest_NQR_line_MHz": 0.143}, "O1": {"Vzz_1e21_V_per_m2": 16.5, "asymmetry": 0.99, "isotope": "17O", "quadrupole_coupling_size_MHz": 10.2, "highest_NQR_line_MHz": 2.71}, "O2": {"Vzz_1e21_V_per_m2": -14.0, "asymmetry": 0.13, "Vzz_axis": "at 88° to its shortest bond (to C)", "isotope": "17O", "quadrupole_coupling_size_MHz": 8.64, "highest_NQR_line_MHz": 2.58}, "O3": {"Vzz_1e21_V_per_m2": 14.8, "asymmetry": 0.37, "Vzz_axis": "at 33° to its shortest bond (to C)", "isotope": "17O", "quadrupole_coupling_size_MHz": 9.14, "highest_NQR_line_MHz": 2.67}, "S": {"Vzz_1e21_V_per_m2": 16.1, "asymmetry": 0.57, "isotope": "33S", "quadrupole_coupling_size_MHz": 27.0, "highest_NQR_line_MHz": 14.2}}}, "ground_state": {"method": "r²SCAN+rVV10", "program": "dft", "energy_above_hull_meV_per_atom": 171, "magnetic_order": "none"}, "notes_on_the_results": {"notes": ["By Löwdin's projections, O1's p orbital along the axis of Vzz holds 1.31 electrons, and the two across it 1.80 each on average; O2's p orbital along the axis of Vzz holds 1.80 electrons, and the two across it 1.48 each on average; O3's p orbital along the axis of Vzz holds 1.28 electrons, and the two across it 1.70 each on average. These counts move charge from anions to cations, so they compare only between sites with like neighbours, and to about 0.03 electron. In our tests such counts followed large changes of a gradient, but not always those of about 10%.", "Where the asymmetry is near 1, Vzz's sign and axis say little."]}, "run_times": {"this_property": ["r²SCAN+rVV10 single point with electric field gradients (50 atoms, 105 k-points): 34 s on 16 vCPUs (AMD EPYC).", "r²SCAN+rVV10 single point (50 atoms, 105 k-points): 33 s on 16 vCPUs (AMD EPYC).", "Together these used 18 vCPU-minutes."]}}